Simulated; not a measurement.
{"formula": "Y8As4PSe3", "space_group": "R-3m", "property": "electric field gradients and quadrupole couplings", "method": {"name": "r²SCAN", "program": "dft", "known_error": "In our tests on 74 crystals, 83 quadrupole couplings of various elements lay typically 10% from the measured ones, and within 25% four times in five, though small ones can be far off."}, "notes": ["The gradients are for atoms at rest. Vzz is the tensor's principal value of largest size. A coupling is the size of eQVzz/h, for the isotope's tabulated quadrupole moment Q (Stone, IAEA, INDC(NDS)-0833, 2021). A site's number counts its element's sites in the structure's order."], "caution": "Some of these results are doubtful; see the notes after them.", "values": {"sites": {"Y1": {"Vzz_1e21_V_per_m2": 0.43, "asymmetry": 0.0}, "Y2": {"Vzz_1e21_V_per_m2": -2.55, "asymmetry": 0.15}, "As1": {"Vzz_1e21_V_per_m2": 1.09, "asymmetry": 0.0, "Vzz_axis": "along c", "isotope": "75As", "quadrupole_coupling_size_MHz": 8.2, "highest_NQR_line_MHz": 4.1}, "As2": {"Vzz_1e21_V_per_m2": 1.0, "asymmetry": 0.11, "Vzz_axis": "at 37° to its shortest bond (to Y)", "isotope": "75As", "quadrupole_coupling_size_MHz": 7.53, "highest_NQR_line_MHz": 3.77}, "P": {"Vzz_1e21_V_per_m2": -0.47, "asymmetry": 0.0}, "Se": {"Vzz_1e21_V_per_m2": 1.3, "asymmetry": 0.93}}}, "structure": {"cell": {"a": 8.18, "c": 20.02}, "sites": [["Y", "6c", 0, 0, 0.254], ["Y", "18h", 0.1626, 0.8374, 0.5848], ["As", "3a", 0, 0, 0], ["As", "9e", 0.5, 0, 0], ["P", "3b", 0, 0, 0.5], ["Se", "9d", 0.5, 0, 0.5]], "relaxed_in": "r²SCAN", "starting_structure": "a calculated one from the Alexandria database"}, "ground_state": {"method": "r²SCAN", "program": "dft", "energy_above_hull_meV_per_atom": 9, "magnetic_order": "none"}, "notes_on_the_results": {"notes": ["At As2, a coarser mesh of k-points changes the gradient by 11%.", "By Löwdin's projections, As1's p orbital along the axis of Vzz holds 1.38 electrons, and the two across it 1.37 each on average; As2's p orbital along the axis of Vzz holds 1.36 electrons, and the two across it 1.36 each on average. These counts move charge from anions to cations, so they compare only between sites with like neighbours, and to about 0.03 electron. In our tests an imbalance of under 0.2 electron followed the gradient poorly.", "At Y1, Y2, P and Se, a coarser mesh of k-points may change the gradient by up to a quarter, or by 0.04 × 10²¹ V/m² where it is small.", "Where the asymmetry is near 1, Vzz's sign and axis say little."]}, "run_times": {"this_property": ["r²SCAN single point with electric field gradients, 2 runs (16 atoms): 9 s (6×6×6 k-mesh) and 23 s (8×8×8 k-mesh) on 16 vCPUs (AMD EPYC).", "r²SCAN single point (16 atoms, 8×8×8 k-mesh): 26 s on 16 vCPUs (AMD EPYC).", "Together these used 15 vCPU-minutes."]}}